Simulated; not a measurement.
{"formula": "Cs2LiAlBi2", "space_group": "Ibam", "property": "effective masses", "method": {"name": "r²SCAN+rVV10 without spin–orbit coupling or phonons, as the bare bands' conductivity masses, averaged over each edge's carriers at 300 K", "program": "The DFT code and BoltzTraP2 26.3.1", "known_error": "In our tests on two lead chalcogenides, of whose gaps spin–orbit coupling takes much, masses without it were about four times the measured ones or more."}, "notes": ["A carrier's mass is the harmonic mean over directions.", "The distance to the next band is the least at one k-point, among the states within 0.1 eV of the edge.", "Coordinates of k are in the reciprocal axes of the conventional cell.", "The remaining notes are on the crystal's structure and ground state.", "Without spin–orbit coupling, the gap in r²SCAN+rVV10 of a compound of Pb, Bi or Po can be far wider than the real one, as it is in PbTe and Bi₂Te₃.", "With spin–orbit coupling a gap in r²SCAN+rVV10 is usually too narrow, so it needn't be nearer the real one than the gap without."], "caution": "Some of these results are doubtful; see the notes after them.", "values": {"electron_mass_mₑ": 0.51, "electron_masses_by_direction_mₑ": {"along c": 0.35, "along a": 0.42, "along b": 1.5}, "electron_density_of_states_mass_mₑ": 0.84, "effective_density_of_conduction_states_at_300_K_per_cm3": 1.9e+19, "conduction_bottom_at": "Γ", "distance_to_the_next_conduction_band_eV": 0.01, "hole_mass_mₑ": 0.78, "hole_masses_by_direction_mₑ": {"along a": 0.44, "along c": 0.74, "along b": 4.3}, "hole_density_of_states_mass_mₑ": 1.2, "effective_density_of_valence_states_at_300_K_per_cm3": 3.4e+19, "valence_top_at": "zone-boundary point k = (0, 1, 0)", "distance_to_the_next_valence_band_eV": 0.01}, "structure": {"cell": {"a": 7.089, "b": 17.36, "c": 7.034}, "sites": [["Cs", "8j", 0.2318, 0.1724, 0], ["Li", "4a", 0, 0, 0.25], ["Al", "4b", 0.5, 0, 0.25], ["Bi", "8j", 0.2265, 0.4128, 0]], "relaxed_in": "r²SCAN+rVV10", "starting_structure": "a calculated one from the Alexandria database"}, "ground_state": {"method": "r²SCAN+rVV10", "program": "dft", "energy_above_hull_meV_per_atom": 0, "magnetic_order": "none"}, "notes_on_the_results": {"notes": ["Spin–orbit coupling, which is left out, takes much of HSE06's gap, so the real masses may be far from these, and even several times lighter."]}, "run_times": {"this_property": ["r²SCAN+rVV10 single point with band energies, 6 runs (12 atoms, 24 k-points): from 7 s (bands at 26 k-points) to 25 s (bands at 320 k-points) on 16 vCPUs (AMD EPYC), summing to 1.8 min.", "BoltzTraP2, band interpolation and Boltzmann transport (12 atoms, 4 bands, 667 irreducible k-points): 14 s on 4 vCPUs (AMD EPYC).", "Together these used 30 vCPU-minutes."]}}